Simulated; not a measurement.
{"stack_from_the_bottom_up": "Mo(001) | Si-terminated CoSi2(001)", "subject": "The electrical resistance and the adhesion of a clean, sharp join of two conductors, as at the floor of a via in a chip's wiring.", "series": ["Sharp joins of CoSi2 and Mo (what changes is their faces or their orientation, and with those the strains of the match)", "Sharp joins with Mo(001) (what changes is the other conductor, and with it the match of the lattices)", "Sharp joins with Si-terminated CoSi2(001) (what changes is the other conductor, and with it the match of the lattices)"], "method": {"structure": "Plane-wave PAW r²SCAN in our DFT code, at 0 K, with a smooth cutoff centred on 510 eV and no spin–orbit coupling. The slab has 199 atoms and 128 Å², with vacuum beyond it and a dipole correction. Its crystals share one plane lattice, at which each bulk was relaxed along the normal. Each lead's outer planes keep that bulk's spacing, and the upper ones move as one block. The rest was relaxed with 8 k-points in the plane and 0.2 eV of Gaussian smearing, with spin. The candidate forms were ranked without spin, and only the lowest few were tried with it.", "search": "The learned potentials PET-MAD-XS and PET-MAD proposed forms, in 360 relaxations and short anneals. Those varied each crystal's translation and twin, and the number of each lead's atoms at its face (by whole formula units), which come from or go to its bulk. 2 of 2 independent searches ended within 0.01 J/m² of PET-MAD's lowest. r²SCAN relaxed 8 forms, and the lowest that kept both leads' crystals whole is given, whose start PET-MAD had put 0.05 J/m² over its own. The faces, their terminations and orientation, and the repeat were chosen, and not searched. The interfaces were kept sharp, so mixing and reaction weren't tried.", "resistance": "Landauer transmission at zero bias between two semi-infinite perfect crystals, from plane-wave PAW DFT in our DFT code, in r²SCAN, PBEsol and LAK (the meta-GGA of Lebeda, Aschebrock and Kümmel), all on one structure. The junction's potential comes from a slab of 385 atoms, with about 15 Å or more of each crystal, k-points that span 38 Å or more, a Gaussian smearing of 0.1 eV and no search for lower electronic states. Each crystal's potential comes from a bulk run of its own. The plane waves fade out smoothly around 510 eV in r²SCAN, 390 eV in PBEsol and 570 eV in LAK. The conductance per area, G, is averaged over the electrons' energies at 300 K, with the atoms at rest, and is summed over 34 inequivalent k-points in r²SCAN, on a fixed mesh of 8×8. With G₁ and G₂ the perfect crystals' ballistic conductances, the specific resistance is 1/G − (1/G₁ + 1/G₂)/2, a formula that takes the arriving electrons' directions to be randomised. 1 fΩ m² is 10⁻¹⁵ Ω m².", "adhesion": "The work of adhesion parts two materials. A bare lead is left with a perfect, pure face, for which any atoms come from or go to its bulk. Each half keeps the stack's plane lattice, and was shaken and relaxed by r²SCAN, with no search for reconstructions. The energies are single points with 16 k-points and 0.15 eV of smearing, extrapolated to none, each with a search for lower electronic states, which tries other magnetic orders in r²SCAN only. PBEsol and RPBE use r²SCAN's structures, scaled evenly to their own mean volume of the two leads."}, "checks_and_errors": {"resistance": "This method missed its lab check. On sharp joins of 27 pairs of elemental metals, the main method differed from the resistances measured in cold, mostly sputtered multilayers by a factor of 1.8 on average, with 16 too high, and several off by over threefold. A magnet counted by a quarter of the sum of its two spins' resistances. Without the 4 pairs that mix most in those samples the mean factor was 1.6. Where two pairs' measurements differ by over 75%, it ordered them rightly 83% of the time. Through a layer of h-BN it was many orders of magnitude under the one measurement, whose transferred sheet may not have been in clean contact. We found no usable measurement for a conducting liner, a residue or a compound's join. As a second code, SIESTA with TBtrans repeated 88 of our smaller junctions in PBEsol, on the same structures and by the same formula. Of those, 53 had a liner or residue, and 81 were drawn at random. It gave no result on 2 more. It hadn't finished 2 more. Our DFT code's whole resistance differed from SIESTA's by a median 1.9%, and by at most 17%.", "adhesion": "Works of adhesion missed our lab check, on 12 similar pairs, nearly all with Cu. Clean cells at 0 K differed from the measurements, most of which were made hot, by 99% of their size on average (10 too high).", "our_tests_of_these_stacks": "In 12 stacks, longer leads with refined k-points moved the resistance by under 4%, but by 9% through graphene. In eight, denser k-points moved the work by under 1%. Relaxing 4 Å more of each lead moved the work by up to 3%, and the resistance by up to 4% in six joins and by 5, 9 and 21% through three crystalline films. In 12 joins drawn at random, a search of twice the effort from another seed found a form over 0.01 J/m² lower once, by 0.02 J/m². Another orientation can change both values far more. ", "limits": "A real join is often rough, mixed or contaminated. A small repeat has no widely spaced misfit dislocations, and fixes the crystals' orientation and strain."}, "layers_in_r²SCAN": {"lower Mo": {"crystal": "bcc", "surface_cells": 13, "principal_strains_in_the_plane_percent": [-0.4, -0.4], "strain_along_the_normal_percent": 0.2}, "upper CoSi2": {"crystal": "fluorite", "surface_cells": 9, "principal_strains_in_the_plane_percent": [0.4, 0.4], "strain_along_the_normal_percent": -0.4, "least_angle_between_its_closest_rows_and_those_of_the_crystal_below_deg": 34}, "atoms_added_to_the_lower_and_the_upper_lead's_perfect_face": [0, 0]}, "resistance": {"by_method": {"r²SCAN": {"specific_resistance_fOhm_m2": 3.41, "conductance_per_fOhm_m2": 0.2243, "perfect_crystal's_ballistic_conductance_per_fOhm_m2": {"lower Mo": 1.24, "upper CoSi2": 0.77}, "percent_of_channels_reflected": {"lower Mo": 81.9, "upper CoSi2": 70.9}, "percent_that_must_reflect_for_want_of_a_channel_at_the_same_wavevector_of_this_cell": {"lower Mo": 38.0, "upper CoSi2": 0.0}, "change_in_the_resistance_on_every_other_k_point_percent": 1.2}, "PBEsol": {"specific_resistance_fOhm_m2": 3.17, "conductance_per_fOhm_m2": 0.238, "perfect_crystal's_ballistic_conductance_per_fOhm_m2": {"lower Mo": 1.28, "upper CoSi2": 0.776}, "percent_of_channels_reflected": {"lower Mo": 81.4, "upper CoSi2": 69.3}, "percent_that_must_reflect_for_want_of_a_channel_at_the_same_wavevector_of_this_cell": {"lower Mo": 40.0, "upper CoSi2": 1.0}, "change_in_the_resistance_on_every_other_k_point_percent": 1.1}, "LAK": {"specific_resistance_fOhm_m2": 3.65, "conductance_per_fOhm_m2": 0.2121, "perfect_crystal's_ballistic_conductance_per_fOhm_m2": {"lower Mo": 1.2, "upper CoSi2": 0.77}, "percent_of_channels_reflected": {"lower Mo": 82.4, "upper CoSi2": 72.5}, "percent_that_must_reflect_for_want_of_a_channel_at_the_same_wavevector_of_this_cell": {"lower Mo": 36.0, "upper CoSi2": 1.0}, "change_in_the_resistance_on_every_other_k_point_percent": 1.8}}, "range_across_methods_as_percent_of_their_mean": 14.2, "what_it_adds_to_a_via_of_10_by_10_nm_in_r²SCAN_ohm": 34.1, "specific_resistance_if_the_join_scattered_every_electron_at_random_from_r²SCAN's_leads_fOhm_m2": 1.05}, "adhesion": {"lower Mo | upper CoSi2": {"work_of_adhesion_J_m2": {"r²SCAN": 4.39, "PBEsol": 4.64, "RPBE": 3.78}, "work_functions_of_the_parted_faces_in_r²SCAN_eV": {"lower half": 3.97, "upper half": 4.79}}}, "other_low_forms": [{"r²SCAN_energy_over_the_given_form_J_m2": 0.011, "r²SCAN_specific_resistance_fOhm_m2": 2.65}], "with_copper_for_comparison": {"Cu(111) | Mo(001)": {"specific_resistance_fOhm_m2": {"r²SCAN": 0.816, "PBEsol": 0.803, "LAK": 0.829}, "work_of_adhesion_J_m2": {"r²SCAN": 3.32, "PBEsol": 3.56, "RPBE": 2.63}}}, "bonds_and_charges_in_r²SCAN": {"lower Mo | upper CoSi2": {"about": "The upper CoSi2's first layer here also takes in atoms from beneath its outermost ones, and the spacing counts from the mean height of them all.", "their_ranges_of_heights_A": [0.29, 1.48], "pairs_of_the_two_materials": {"Mo-Si": {"shortest_A": 2.38, "within_3.07_A": {"per_nm2": 45.3, "mean_A": 2.62}}, "Mo-Co": {"shortest_A": 2.84, "within_3.3_A": {"per_nm2": 4.7, "mean_A": 3.03}}}, "atoms_at_the_interface": {"lower Mo": {"Mo": {"atoms": 13, "mean_bader_charge_e": 0.1, "mean_hirshfeld_moment_muB": 0.05}}, "upper CoSi2": {"Si": {"atoms": 18, "mean_bader_charge_e": 0.09, "mean_hirshfeld_moment_muB": 0.0}}}}, "the leads' deeper relaxed planes": {"lower Mo": {"Mo": {"atoms": 39, "mean_bader_charge_e": 0.03, "mean_hirshfeld_moment_muB": 0.0}}, "upper CoSi2": {"Co": {"atoms": 18, "mean_bader_charge_e": -0.99, "mean_hirshfeld_moment_muB": -0.02}, "Si": {"atoms": 36, "mean_bader_charge_e": 0.52, "mean_hirshfeld_moment_muB": -0.01}}}, "net_bader_charge_e_per_nm2": {"lower Mo": 1.8, "upper CoSi2": -1.8}}, "notes": ["r²SCAN found moments of up to 1.2 μB in the stack, 1.0 μB in the lower half and 1.2 μB in the upper half, counting the slab's far faces. The other methods' single points lost them, so those moments may be an artefact of r²SCAN."], "structure": {"about": "The relaxed slab. Its first 39 atoms and its next 36 are perfect crystal, which the lower and the upper lead continue.", "cell_A": [[11.3181, 0.0, 0.0], [0.0, 11.3181, 0.0], [0.0, 0.0, 34.0]], "atoms_A": [["Mo", 2.177, 10.883, 9.659], ["Mo", 3.918, 8.271, 9.659], ["Mo", 5.659, 5.659, 9.659], ["Mo", 7.4, 3.047, 9.659], ["Mo", 9.142, 0.435, 9.659], ["Mo", 10.883, 9.142, 9.659], ["Mo", 1.306, 6.53, 9.659], ["Mo", 3.047, 3.918, 9.659], ["Mo", 4.788, 1.306, 9.659], ["Mo", 6.53, 10.012, 9.659], ["Mo", 8.271, 7.4, 9.659], ["Mo", 10.012, 4.788, 9.659], ["Mo", 0.435, 2.177, 9.659], ["Mo", 2.612, 1.741, 8.079], ["Mo", 4.353, 10.448, 8.079], ["Mo", 6.094, 7.836, 8.079], ["Mo", 7.836, 5.224, 8.079], ["Mo", 9.577, 2.612, 8.079], ["Mo", 0.0, 0.0, 8.079], ["Mo", 1.741, 8.706, 8.079], ["Mo", 3.482, 6.094, 8.079], ["Mo", 5.224, 3.482, 8.079], ["Mo", 6.965, 0.871, 8.079], ["Mo", 8.706, 9.577, 8.079], ["Mo", 10.448, 6.965, 8.079], ["Mo", 0.871, 4.353, 8.079], ["Mo", 3.047, 3.918, 6.5], ["Mo", 4.788, 1.306, 6.5], ["Mo", 6.53, 10.012, 6.5], ["Mo", 8.271, 7.4, 6.5], ["Mo", 10.012, 4.788, 6.5], ["Mo", 0.435, 2.177, 6.5], ["Mo", 2.177, 10.883, 6.5], ["Mo", 3.918, 8.271, 6.5], ["Mo", 5.659, 5.659, 6.5], ["Mo", 7.4, 3.047, 6.5], ["Mo", 9.142, 0.435, 6.5], ["Mo", 10.883, 9.142, 6.5], ["Mo", 1.306, 6.53, 6.5], ["Co", 2.687, 2.34, 24.406], ["Co", 10.232, 2.34, 24.406], ["Co", 6.46, 2.34, 24.406], ["Co", 2.687, 6.113, 24.406], ["Co", 10.232, 6.113, 24.406], ["Co", 6.46, 6.113, 24.406], ["Co", 2.687, 9.885, 24.406], ["Co", 10.232, 9.885, 24.406], ["Co", 6.46, 9.885, 24.406], ["Si", 10.232, 4.226, 25.729], ["Si", 6.46, 4.226, 25.729], ["Si", 2.687, 4.226, 25.729], ["Si", 10.232, 7.999, 25.729], ["Si", 6.46, 7.999, 25.729], ["Si", 2.687, 7.999, 25.729], ["Si", 10.232, 0.453, 25.729], ["Si", 6.46, 0.453, 25.729], ["Si", 2.687, 0.453, 25.729], ["Si", 0.801, 6.113, 25.729], ["Si", 8.346, 6.113, 25.729], ["Si", 4.573, 6.113, 25.729], ["Si", 0.801, 9.885, 25.729], ["Si", 8.346, 9.885, 25.729], ["Si", 4.573, 9.885, 25.729], ["Si", 0.801, 2.34, 25.729], ["Si", 8.346, 2.34, 25.729], ["Si", 4.573, 2.34, 25.729], ["Co", 0.801, 4.226, 27.052], ["Co", 8.346, 4.226, 27.052], ["Co", 4.573, 4.226, 27.052], ["Co", 0.801, 7.999, 27.052], ["Co", 8.346, 7.999, 27.052], ["Co", 4.573, 7.999, 27.052], ["Co", 0.801, 0.453, 27.052], ["Co", 8.346, 0.453, 27.052], ["Co", 4.573, 0.453, 27.052], ["Mo", 0.455, 2.119, 15.857], ["Mo", 2.164, 10.804, 15.953], ["Mo", 3.905, 8.316, 16.023], ["Mo", 5.715, 5.762, 15.984], ["Mo", 7.343, 3.024, 16.029], ["Mo", 9.09, 0.416, 16.099], ["Mo", 10.819, 9.165, 15.978], ["Mo", 1.356, 6.561, 15.887], ["Mo", 3.174, 3.984, 15.967], ["Mo", 4.713, 1.236, 15.99], ["Mo", 6.499, 10.001, 15.923], ["Mo", 8.282, 7.442, 16.069], ["Mo", 10.024, 4.788, 15.814], ["Mo", 0.914, 4.347, 14.312], ["Mo", 2.61, 1.736, 14.389], ["Mo", 4.337, 10.451, 14.394], ["Mo", 6.09, 7.853, 14.409], ["Mo", 7.825, 5.228, 14.381], ["Mo", 9.578, 2.604, 14.417], ["Mo", 11.296, 11.301, 14.377], ["Mo", 1.733, 8.709, 14.366], ["Mo", 3.512, 6.117, 14.403], ["Mo", 5.246, 3.483, 14.399], ["Mo", 6.963, 0.871, 14.433], ["Mo", 8.698, 9.575, 14.421], ["Mo", 10.44, 6.957, 14.382], ["Mo", 1.305, 6.528, 12.789], ["Mo", 3.068, 3.918, 12.81], ["Mo", 4.793, 1.303, 12.821], ["Mo", 6.529, 10.017, 12.82], ["Mo", 8.276, 7.41, 12.83], ["Mo", 10.015, 4.782, 12.784], ["Mo", 0.441, 2.176, 12.789], ["Mo", 2.171, 10.888, 12.806], ["Mo", 3.923, 8.277, 12.814], ["Mo", 5.673, 5.664, 12.818], ["Mo", 7.4, 3.045, 12.831], ["Mo", 9.131, 0.436, 12.838], ["Mo", 10.878, 9.143, 12.812], ["Mo", 1.739, 8.709, 11.246], ["Mo", 3.491, 6.099, 11.258], ["Mo", 5.234, 3.483, 11.258], ["Mo", 6.959, 0.869, 11.267], ["Mo", 8.702, 9.585, 11.262], ["Mo", 10.444, 6.969, 11.253], ["Mo", 0.874, 4.353, 11.227], ["Mo", 2.616, 1.739, 11.253], ["Mo", 4.356, 10.445, 11.258], ["Mo", 6.098, 7.841, 11.264], ["Mo", 7.832, 5.226, 11.254], ["Mo", 9.571, 2.607, 11.265], ["Mo", -0.005, -0.005, 11.253], ["Si", 4.526, 10.37, 17.432], ["Si", 1.614, 8.672, 17.214], ["Si", 8.402, 9.609, 17.483], ["Si", 4.235, 2.504, 17.997], ["Si", 0.535, 2.37, 18.356], ["Si", 8.762, 2.225, 17.899], ["Si", 3.604, 6.212, 17.374], ["Si", 0.84, 4.345, 16.916], ["Si", 8.047, 5.214, 17.158], ["Si", 6.858, 0.613, 17.454], ["Si", 2.675, 0.71, 17.926], ["Si", 0.02, 0.024, 17.215], ["Si", 5.935, 4.249, 17.832], ["Si", 2.607, 4.185, 18.401], ["Si", 10.194, 4.641, 18.371], ["Si", 6.111, 7.964, 17.45], ["Si", 1.115, 6.371, 18.368], ["Si", 10.084, 7.795, 17.902], ["Co", 6.413, 9.936, 18.759], ["Co", 2.746, 9.854, 18.741], ["Co", 10.182, 10.148, 18.75], ["Co", 6.36, 2.338, 18.84], ["Co", 2.508, 2.249, 19.491], ["Co", 10.073, 2.764, 19.611], ["Co", 6.782, 6.17, 18.757], ["Co", 2.975, 5.976, 19.613], ["Co", 10.624, 6.457, 19.622], ["Si", 2.701, 0.23, 20.458], ["Si", 10.202, 0.536, 20.378], ["Si", 6.387, 0.412, 20.25], ["Si", 2.687, 4.068, 20.809], ["Si", 10.443, 4.57, 20.815], ["Si", 6.597, 4.255, 20.295], ["Si", 2.639, 8.146, 20.289], ["Si", 10.142, 8.459, 20.379], ["Si", 6.516, 8.084, 20.175], ["Si", 4.619, 2.311, 20.492], ["Si", 0.665, 2.436, 20.793], ["Si", 8.085, 2.254, 20.424], ["Si", 5.044, 6.132, 20.245], ["Si", 1.118, 6.07, 20.825], ["Si", 8.442, 6.187, 20.372], ["Si", 4.589, 9.856, 20.234], ["Si", 0.781, 9.98, 20.157], ["Si", 8.272, 10.003, 20.185], ["Co", 4.603, 0.37, 21.706], ["Co", 0.807, 0.37, 21.742], ["Co", 8.243, 0.413, 21.691], ["Co", 4.744, 4.312, 21.679], ["Co", 0.908, 4.265, 22.186], ["Co", 8.409, 4.164, 21.664], ["Co", 4.561, 7.952, 21.586], ["Co", 0.694, 8.108, 21.632], ["Co", 8.278, 8.121, 21.663], ["Si", 0.795, 2.181, 23.192], ["Si", 8.333, 2.302, 23.073], ["Si", 4.618, 2.3, 23.054], ["Si", 0.782, 6.327, 23.197], ["Si", 8.328, 6.155, 23.004], ["Si", 4.609, 6.159, 23.07], ["Si", 0.794, 9.873, 23.108], ["Si", 8.336, 9.905, 23.096], ["Si", 4.578, 9.836, 23.041], ["Si", 2.957, 4.218, 23.202], ["Si", 10.149, 4.221, 23.202], ["Si", 6.543, 4.228, 23.086], ["Si", 2.689, 8.038, 23.008], ["Si", 10.162, 8.034, 23.062], ["Si", 6.425, 8.007, 23.034], ["Si", 2.712, 0.43, 23.08], ["Si", 10.177, 0.429, 23.025], ["Si", 6.445, 0.442, 23.09]]}, "run_times": ["r²SCAN relaxation of a bulk crystal, in our DFT code (1 atoms): 7 s on 8 vCPUs (AMD EPYC).", "r²SCAN relaxation of a bulk crystal, in our DFT code (3 atoms): 8 s on 16 vCPUs (AMD EPYC).", "r²SCAN relaxation of the bulk crystals on their common plane lattice, in our DFT code (1 atoms): 28 s on 16 vCPUs (AMD EPYC).", "search for the stack's forms with the learned potentials PET-MAD-XS and PET-MAD, 2 runs (199 atoms): 1,527 to 2,232 s each on 16 vCPUs (AMD EPYC, Intel Xeon).", "r²SCAN relaxation of the stack, in our DFT code, 10 runs (198 to 202 atoms): 28 to 69 s each on one H200.", "r²SCAN single point of a strained bulk crystal, in our DFT code, 2 runs (1 to 3 atoms): 29 to 49 s each on 16 vCPUs (AMD EPYC).", "r²SCAN single point, in our DFT code, 8 runs (91 to 199 atoms): 72 to 356 s each on one H200.", "r²SCAN relaxation of one of the parted halves, in our DFT code, 4 runs (91 to 108 atoms): 20 to 25 s each on one H200.", "PBEsol relaxation of a bulk crystal, in our DFT code (1 atoms): 12 s on 8 vCPUs (AMD EPYC).", "PBEsol relaxation of a bulk crystal, in our DFT code (3 atoms): 10 s on 16 vCPUs (AMD EPYC).", "PBEsol single point, in our DFT code, 3 runs (91 to 199 atoms): 22 to 58 s each on one H200.", "RPBE relaxation of a bulk crystal, in our DFT code (1 atoms): 11 s on 8 vCPUs (AMD EPYC).", "RPBE relaxation of a bulk crystal, in our DFT code (3 atoms): 13 s on 16 vCPUs (AMD EPYC).", "RPBE single point, in our DFT code, 3 runs (91 to 199 atoms): 33 to 86 s each on one H200.", "r²SCAN transmission in our DFT code, 2 runs (385 atoms): 226 to 233 s each on one H200.", "PBEsol transmission in our DFT code (385 atoms): 161 s on one H200.", "LAK transmission in our DFT code (385 atoms): 283 s on one H200."]}